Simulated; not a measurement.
{"formula": "Ba2Ca3Rh2", "space_group": "C2/m", "property": "optical response and colour of a metal", "method": {"name": "r²SCAN", "program": "dft", "known_error": "In our tests on 21 metals, its reflectance near 633 nm missed the measured one by 4 percentage points in the median, but by 19 to 28 in copper, TiN and AuAl₂, and in an earlier test by 38 in VN."}, "notes": ["The spectrum is that of independent particles, without local fields or spin–orbit coupling. The free electrons' damping isn't calculated, but taken as 0.1 eV. The transitions between bands are smeared by 0.1 eV, and their lifetimes, which would smooth peaks and dips, are left out.", "A reflectance is a flat surface's at normal incidence, and the colour is that of its mirror reflection in daylight. They and ε are means over polarisations. The film is free-standing and has that mean ε, and the sunlight is AM1.5G. The sphere is far smaller than the wavelength, and a value for a range is a mean over photon energy.", "Local fields would change ε most for light polarised perpendicular to its layers.", "The lowest plasmon is taken as the first energy at which ε₁ rises through zero with an ε₂ under 2, or under 5 if that zero is sharp. The strongest peak of energy loss can lie far higher. Over 8 eV ε₁ often grazes zero, so the plasmon can be many eV wide, and another zero could have counted. Its energy hasn't been tested against measurement."], "structure": {"cell": {"a": 13.041, "b": 4.125, "c": 9.386, "beta": 114.89}, "sites": [["Ba", "4i", 0.3288, 0, 0.2061], ["Ca", "2a", 0, 0, 0], ["Ca", "4i", 0.1316, 0, 0.4178], ["Rh", "4i", 0.3318, 0, 0.7738]], "relaxed_in": "r²SCAN", "starting_structure": "a calculated one from the Alexandria database"}, "values": {"unscreened_plasma_energy_of_free_electrons_eV": 2.53, "least_unscreened_plasma_energy_over_polarisations_eV": 2.02, "polarisation_of_plasmon_and_onset": "in the direction in which the crystal conducts best", "lowest_plasmon_eV": 8.77, "interband_onset_eV": null, "reflectance_percent": {"450 nm": 51, "550 nm": 52, "633 nm": 52, "650 nm": 52}, "permittivity_at_633_nm": {"ε1": -0.29, "ε2": 16}, "interband_ε2": {"0.5 eV": 43, "0.75 eV": 26, "1 eV": 20, "1.25 eV": 17, "1.5 eV": 18, "2 eV": 16, "3 eV": 9.1, "5 eV": 2.6}, "plasmonic_quality_−ε1/ε2_at_633_nm": 0.02, "colour_CIELAB": {"L*": 77, "a*": 0, "b*": 1, "C*": 1}, "sunlight_absorbed_by_an_opaque_piece_percent": 48, "daylight_through_a_10_nm_film_percent": 29, "width_of_hyperbolic_range_eV": 0.0, "absorption_of_a_small_sphere_in_water_um2_per_um3": {"400 to 700 nm": 22, "700 to 1350 nm": 6.9}, "mean_interband_ε2_from_800_to_2500_nm": 23}, "ground_state": {"method": "r²SCAN", "program": "dft", "energy_above_hull_meV_per_atom": 66, "magnetic_order": "none"}, "notes_on_the_results": {"notes": ["The free electrons' plasma energy is 2.53 eV (2.8 at 10° from a, 2.7 along b and 2.0 nearly perpendicular to the ab plane). The plasmon is given for light polarised in the direction in which the crystal conducts best. That polarisation's ε₁ first rises through zero at 1.14 eV, but with an ε₂ of 17 that is too damped to count as a plasmon. The lowest zero that is sharp, or has little loss, is the plasmon at 8.77 eV.", "Up to 8 eV, the mean ε₂ of the transitions between bands has a local peak of 2.6 at 6.5 eV. For light polarised in the direction in which the crystal conducts best, the ε₂ of the transitions between bands is already over 1 at 0.3 eV, the lowest energy that is looked at, so no onset is given. A clear window, in which it stays under 1 just above the plasmon, is looked for only where the plasmon lies under 5 eV.", "At 633 nm, by axis, ε is −3.6 + 14i at 39° from c, −1.0 + 16i at 14° from a and 3.8 + 19i along b. Depending on the polarisation, the reflectance runs from 50 to 54%, a contrast of 4 points.", "Between 0.5 and 5 eV, a small sphere of it in water absorbs with its most prominent peak at 4.64 eV, where its cross-section for each volume is 123 μm² per μm³ and ε is −2.1 + 3.2i for the polarisation that absorbs most. The sphere's plasmon needs ε₁ near −3.5 and a small ε₂.", "From 5.91 eV to 6.61 eV, ε₁ is negative for one polarisation and positive for another, and that is the widest of several such stretches. But to count as hyperbolic it has to be larger in size than ε₂ in both, and no such range is 0.05 eV wide. Within that stretch it comes nearest at 6.10 eV, where ε is −0.32 + 2.3i at 21° from c and 0.30 + 2.2i at 46° from a."]}, "run_times": {"this_property": ["r²SCAN single point with independent-particle optics (7 atoms, 288 k-points, 140 bands, k·p interpolation between the k-points): 2.6 min on 4 vCPUs (AMD EPYC)."]}}